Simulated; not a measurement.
{"material": "amorphous Ga₀.₇In₀.₃O₁.₀₉N₀.₂₇ on GaN", "family": "amorphous insulators on GaN and silicon carbide", "design": {"channel": "GaN", "host": "Ga", "guest": "In", "share": 0.3, "nitrogen": 0.2}, "what": "one periodic stack of amorphous Ga₀.₇In₀.₃O₁.₀₉N₀.₂₇ and GaN(0001), with two interfaces", "formula": "Ga160In17H18N137O69", "method": "Quenched from the melt with the learned potential PET-MAD, and partly relaxed in r²SCAN with the channel's inner planes held. The barriers use this stack's line-up, HSE06 edges for the channel, and dielectric-dependent PBE0 edges for the vibrating glass. The channel is two mirrored halves, whose backs are capped with hydrogen and face each other across a gap.", "check_against_measurements": {"summary": "Barriers for holes were compared with 18 photoemission values from three groups, mostly of simple oxides on GaN. A change of insulator within one group's values was 0.63 eV off, against 1.03 eV for predicting no change, but among the metal oxides alone it was hardly better than predicting no change. Barriers for electrons failed the same check (1.6 eV off, no better than no change), and oxynitrides, the interface's own dipole and the other properties are unchecked.", "properties": {"barrier for holes": {"bar": "missed, with an error in a change of 0.63 eV, where 0.5 was allowed and predicting no change gives 1.03", "least_change_taken_as_resolved": "0.65 eV"}}, "failed": {"barrier for electrons": "an error in a change of 1.63 eV, against a bar of 0.50 and 1.60 for predicting no change"}}, "known_limit": "Against 12 measured cases on GaN and SiC, ten of this method's conduction edges were within about 0.8 eV, as often high as low. MgO's was about 3 eV too low, and that of an oxide of Al and Ti 1.5 eV too high. So a change in the barrier for electrons between insulators was no better than predicting none.", "caveats": ["By our own rule, a cell is partly crystallised if its cations' strongest Bragg peak is over half a perfect crystal's. Glassy ones have 0.15 to 0.4 of it, and some lie between.", "The hybrid's gaps of these glasses can miss those of real films by about 2 eV either way. Silica's is 9.9 eV against a measured 8.9 (Afanas'ev and Stesmans, 2000), and MgO's barriers on GaN are 2.3 eV for holes and 0.1 for electrons, against a measured 1.2 and 2.8 (Supardan and colleagues, 2019)."], "against_photoemission": "This very pair wasn't compared. In the check's Ga₂O₃ on GaN, the insulator's conduction edge over the channel's valence edge is 0.38 eV below one group's measured value, and the barrier for holes is within 0.1 eV of one group's measured value. Nitrogen moves the valence edge, and this design may miss by another amount.", "quench_ps": 13.8, "partly_crystallised": false, "strongest_bragg_peak_of_the_cations": 0.248, "barriers_ev": {"electrons": -0.436, "holes": -0.054}, "r2scan_gap_at_one_k_point_ev": 1.018, "largest_force_left_ev_angstrom": 0.06, "structure_from_learned_potential": {"lattice_angstrom": [[9.567, 5.524, 0.0], [-9.567, 5.524, 0.0], [0.0, 0.0, 47.936]], "sites_fractional": [["Ga", 0.9973, 0.5008, 0.5854], ["Ga", 0.1664, 0.8376, 0.5844], ["Ga", 0.9989, 0.0012, 0.5857], ["Ga", 0.1633, 0.3323, 0.587], ["Ga", 0.3306, 0.6698, 0.5854], ["Ga", 0.3346, 0.1678, 0.5842], ["Ga", 0.4921, 0.494, 0.5829], ["Ga", 0.6641, 0.8309, 0.5833], ["Ga", 0.4994, 0.0005, 0.5857], ["Ga", 0.6702, 0.3353, 0.5842], ["Ga", 0.8295, 0.6671, 0.5867], ["Ga", 0.8277, 0.1587, 0.5862], ["N", 0.163, 0.6681, 0.5719], ["N", 0.3343, 0.0019, 0.5712], ["N", 0.1669, 0.1685, 0.5722], ["N", 0.3269, 0.5007, 0.572], ["N", 0.4971, 0.8336, 0.5717], ["N", 0.5017, 0.3324, 0.571], ["N", 0.6627, 0.6622, 0.5716], ["N", 0.8325, 0.9964, 0.5712], ["N", 0.6663, 0.1655, 0.5719], ["N", 0.8338, 0.5041, 0.5723], ["N", 0.9964, 0.8326, 0.5729], ["N", 0.9951, 0.3304, 0.5732], ["Ga", 0.1661, 0.6667, 0.5312], ["Ga", 0.334, 0.0005, 0.5309], ["Ga", 0.1667, 0.1672, 0.5314], ["Ga", 0.3317, 0.5001, 0.5312], ["Ga", 0.4992, 0.8334, 0.531], ["Ga", 0.5004, 0.3329, 0.5306], ["Ga", 0.6668, 0.6661, 0.531], ["Ga", 0.8337, 0.9999, 0.5309], ["Ga", 0.6668, 0.1661, 0.5313], ["Ga", 0.8337, 0.501, 0.5313], ["Ga", 0.9992, 0.8331, 0.5316], ["Ga", 0.9994, 0.3326, 0.5319], ["N", 0.0, 0.5, 0.5178], ["N", 0.1667, 0.8333, 0.5178], ["N", 0.0, 0.0, 0.5178], ["N", 0.1667, 0.3333, 0.5178], ["N", 0.3333, 0.6667, 0.5178], ["N", 0.3333, 0.1667, 0.5178], ["N", 0.5, 0.5, 0.5178], ["N", 0.6667, 0.8333, 0.5178], ["N", 0.5, 0.0, 0.5178], ["N", 0.6667, 0.3333, 0.5178], ["N", 0.8333, 0.6667, 0.5178], ["N", 0.8333, 0.1667, 0.5178], ["Ga", 0.0, 0.5, 0.477], ["Ga", 0.1667, 0.8333, 0.477], ["Ga", 0.0, 0.0, 0.477], ["Ga", 0.1667, 0.3333, 0.477], ["Ga", 0.3333, 0.6667, 0.477], ["Ga", 0.3333, 0.1667, 0.477], ["Ga", 0.5, 0.5, 0.477], ["Ga", 0.6667, 0.8333, 0.477], ["Ga", 0.5, 0.0, 0.477], ["Ga", 0.6667, 0.3333, 0.477], ["Ga", 0.8333, 0.6667, 0.477], ["Ga", 0.8333, 0.1667, 0.477], ["N", 0.1667, 0.6667, 0.4636], ["N", 0.3333, 1.0, 0.4636], ["N", 0.1667, 0.1667, 0.4636], ["N", 0.3333, 0.5, 0.4636], ["N", 0.5, 0.8333, 0.4636], ["N", 0.5, 0.3333, 0.4636], ["N", 0.6667, 0.6667, 0.4636], ["N", 0.8333, 1.0, 0.4636], ["N", 0.6667, 0.1667, 0.4636], ["N", 0.8333, 0.5, 0.4636], ["N", 0.0, 0.8333, 0.4636], ["N", 1.0, 0.3333, 0.4636], ["Ga", 0.1667, 0.6667, 0.4228], ["Ga", 0.3333, 1.0, 0.4228], ["Ga", 0.1667, 0.1667, 0.4228], ["Ga", 0.3333, 0.5, 0.4228], ["Ga", 0.5, 0.8333, 0.4228], ["Ga", 0.5, 0.3333, 0.4228], ["Ga", 0.6667, 0.6667, 0.4228], ["Ga", 0.8333, 1.0, 0.4228], ["Ga", 0.6667, 0.1667, 0.4228], ["Ga", 0.8333, 0.5, 0.4228], ["Ga", 0.0, 0.8333, 0.4228], ["Ga", 1.0, 0.3333, 0.4228], ["N", 0.0, 0.5, 0.4094], ["N", 0.1667, 0.8333, 0.4094], ["N", 0.0, 0.0, 0.4094], ["N", 0.1667, 0.3333, 0.4094], ["N", 0.3333, 0.6667, 0.4094], ["N", 0.3333, 0.1667, 0.4094], ["N", 0.5, 0.5, 0.4094], ["N", 0.6667, 0.8333, 0.4094], ["N", 0.5, 0.0, 0.4094], ["N", 0.6667, 0.3333, 0.4094], ["N", 0.8333, 0.6667, 0.4094], ["N", 0.8333, 0.1667, 0.4094], ["Ga", 0.0, 0.5, 0.3686], ["Ga", 0.1667, 0.8333, 0.3686], ["Ga", 0.0, 0.0, 0.3686], ["Ga", 0.1667, 0.3333, 0.3686], ["Ga", 0.3333, 0.6667, 0.3686], ["Ga", 0.3333, 0.1667, 0.3686], ["Ga", 0.5, 0.5, 0.3686], ["Ga", 0.6667, 0.8333, 0.3686], ["Ga", 0.5, 0.0, 0.3686], ["Ga", 0.6667, 0.3333, 0.3686], ["Ga", 0.8333, 0.6667, 0.3686], ["Ga", 0.8333, 0.1667, 0.3686], ["N", 0.1667, 0.6667, 0.3552], ["N", 0.3333, 1.0, 0.3552], ["N", 0.1667, 0.1667, 0.3552], ["N", 0.3333, 0.5, 0.3552], ["N", 0.5, 0.8333, 0.3552], ["N", 0.5, 0.3333, 0.3552], ["N", 0.6667, 0.6667, 0.3552], ["N", 0.8333, 1.0, 0.3552], ["N", 0.6667, 0.1667, 0.3552], ["N", 0.8333, 0.5, 0.3552], ["N", 0.0, 0.8333, 0.3552], ["N", 1.0, 0.3333, 0.3552], ["H", 0.3333, 1.0, 0.334], ["H", 0.1667, 0.1667, 0.334], ["H", 0.3333, 0.5, 0.334], ["H", 0.5, 0.8333, 0.334], ["H", 0.6667, 0.6667, 0.334], ["H", 0.6667, 0.1667, 0.334], ["H", 0.8333, 0.5, 0.334], ["H", 0.0, 0.8333, 0.334], ["H", 1.0, 0.3333, 0.334], ["Ga", 0.0031, 0.4958, 0.0019], ["Ga", 0.1726, 0.8308, 0.9994], ["Ga", 0.0034, 0.0015, 0.9998], ["Ga", 0.1676, 0.3295, 0.0004], ["Ga", 0.3344, 0.6576, 0.9967], ["Ga", 0.3382, 0.1687, 0.001], ["Ga", 0.5032, 0.4985, 0.9997], ["Ga", 0.6687, 0.8314, 0.9988], ["Ga", 0.5017, 0.9989, 0.0014], ["Ga", 0.6709, 0.332, 0.003], ["Ga", 0.8398, 0.6658, 0.001], ["Ga", 0.833, 0.1621, 0.0006], ["N", 0.1721, 0.6639, 0.0126], ["N", 0.3349, 0.9998, 0.0134], ["N", 0.1691, 0.1652, 0.0138], ["N", 0.335, 0.4963, 0.0127], ["N", 0.4982, 0.8269, 0.0124], ["N", 0.5046, 0.3347, 0.0143], ["N", 0.6705, 0.6659, 0.0126], ["N", 0.8348, 0.9968, 0.013], ["N", 0.6692, 0.1638, 0.0144], ["N", 0.8381, 0.4988, 0.0147], ["N", 0.0069, 0.8361, 0.0129], ["N", 0.0005, 0.3276, 0.014], ["Ga", 0.1684, 0.6669, 0.0537], ["Ga", 0.3333, 0.9999, 0.0541], ["Ga", 0.1668, 0.1664, 0.0542], ["Ga", 0.3336, 0.5002, 0.0537], ["Ga", 0.4994, 0.8315, 0.0534], ["Ga", 0.5003, 0.3339, 0.0546], ["Ga", 0.6671, 0.6668, 0.0537], ["Ga", 0.8334, 0.9992, 0.0539], ["Ga", 0.6672, 0.166, 0.0548], ["Ga", 0.8342, 0.5003, 0.0549], ["Ga", 0.0015, 0.8343, 0.0538], ["Ga", 0.0001, 0.3323, 0.0545], ["N", 0.0, 0.5, 0.0675], ["N", 0.1667, 0.8333, 0.0675], ["N", 0.0, 0.0, 0.0675], ["N", 0.1667, 0.3333, 0.0675], ["N", 0.3333, 0.6667, 0.0675], ["N", 0.3333, 0.1667, 0.0675], ["N", 0.5, 0.5, 0.0675], ["N", 0.6667, 0.8333, 0.0675], ["N", 0.5, 0.0, 0.0675], ["N", 0.6667, 0.3333, 0.0675], ["N", 0.8333, 0.6667, 0.0675], ["N", 0.8333, 0.1667, 0.0675], ["Ga", 0.0, 0.5, 0.1084], ["Ga", 0.1667, 0.8333, 0.1084], ["Ga", 0.0, 0.0, 0.1084], ["Ga", 0.1667, 0.3333, 0.1084], ["Ga", 0.3333, 0.6667, 0.1084], ["Ga", 0.3333, 0.1667, 0.1084], ["Ga", 0.5, 0.5, 0.1084], ["Ga", 0.6667, 0.8333, 0.1084], ["Ga", 0.5, 0.0, 0.1084], ["Ga", 0.6667, 0.3333, 0.1084], ["Ga", 0.8333, 0.6667, 0.1084], ["Ga", 0.8333, 0.1667, 0.1084], ["N", 0.1667, 0.6667, 0.1217], ["N", 0.3333, 1.0, 0.1217], ["N", 0.1667, 0.1667, 0.1217], ["N", 0.3333, 0.5, 0.1217], ["N", 0.5, 0.8333, 0.1217], ["N", 0.5, 0.3333, 0.1217], ["N", 0.6667, 0.6667, 0.1217], ["N", 0.8333, 1.0, 0.1217], ["N", 0.6667, 0.1667, 0.1217], ["N", 0.8333, 0.5, 0.1217], ["N", 0.0, 0.8333, 0.1217], ["N", 1.0, 0.3333, 0.1217], ["Ga", 0.1667, 0.6667, 0.1625], ["Ga", 0.3333, 1.0, 0.1625], ["Ga", 0.1667, 0.1667, 0.1625], ["Ga", 0.3333, 0.5, 0.1625], ["Ga", 0.5, 0.8333, 0.1625], ["Ga", 0.5, 0.3333, 0.1625], ["Ga", 0.6667, 0.6667, 0.1625], ["Ga", 0.8333, 1.0, 0.1625], ["Ga", 0.6667, 0.1667, 0.1625], ["Ga", 0.8333, 0.5, 0.1625], ["Ga", 0.0, 0.8333, 0.1625], ["Ga", 1.0, 0.3333, 0.1625], ["N", 0.0, 0.5, 0.1759], ["N", 0.1667, 0.8333, 0.1759], ["N", 0.0, 0.0, 0.1759], ["N", 0.1667, 0.3333, 0.1759], ["N", 0.3333, 0.6667, 0.1759], ["N", 0.3333, 0.1667, 0.1759], ["N", 0.5, 0.5, 0.1759], ["N", 0.6667, 0.8333, 0.1759], ["N", 0.5, 0.0, 0.1759], ["N", 0.6667, 0.3333, 0.1759], ["N", 0.8333, 0.6667, 0.1759], ["N", 0.8333, 0.1667, 0.1759], ["Ga", 0.0, 0.5, 0.2167], ["Ga", 0.1667, 0.8333, 0.2167], ["Ga", 0.0, 0.0, 0.2167], ["Ga", 0.1667, 0.3333, 0.2167], ["Ga", 0.3333, 0.6667, 0.2167], ["Ga", 0.3333, 0.1667, 0.2167], ["Ga", 0.5, 0.5, 0.2167], ["Ga", 0.6667, 0.8333, 0.2167], ["Ga", 0.5, 0.0, 0.2167], ["Ga", 0.6667, 0.3333, 0.2167], ["Ga", 0.8333, 0.6667, 0.2167], ["Ga", 0.8333, 0.1667, 0.2167], ["N", 0.1667, 0.6667, 0.2301], ["N", 0.3333, 1.0, 0.2301], ["N", 0.1667, 0.1667, 0.2301], ["N", 0.3333, 0.5, 0.2301], ["N", 0.5, 0.8333, 0.2301], ["N", 0.5, 0.3333, 0.2301], ["N", 0.6667, 0.6667, 0.2301], ["N", 0.8333, 1.0, 0.2301], ["N", 0.6667, 0.1667, 0.2301], ["N", 0.8333, 0.5, 0.2301], ["N", 0.0, 0.8333, 0.2301], ["N", 1.0, 0.3333, 0.2301], ["H", 0.3333, 1.0, 0.2514], ["H", 0.1667, 0.1667, 0.2514], ["H", 0.3333, 0.5, 0.2514], ["H", 0.5, 0.8333, 0.2514], ["H", 0.6667, 0.6667, 0.2514], ["H", 0.6667, 0.1667, 0.2514], ["H", 0.8333, 0.5, 0.2514], ["H", 0.0, 0.8333, 0.2514], ["H", 1.0, 0.3333, 0.2514], ["In", 0.9909, 0.1735, 0.6486], ["Ga", 0.3557, 0.0092, 0.7534], ["O", 0.8322, 0.0774, 0.8237], ["O", 0.0317, 0.638, 0.857], ["Ga", 0.5102, 0.8176, 0.8918], ["Ga", 0.1552, 0.5032, 0.6399], ["O", 0.5998, 0.1629, 0.8285], ["O", 0.8515, 0.3549, 0.9197], ["O", 0.4566, 0.1934, 0.7728], ["Ga", 0.9045, 0.961, 0.7048], ["O", 0.663, 0.8428, 0.9604], ["In", 0.6405, 0.3038, 0.7476], ["O", 0.6815, 0.504, 0.8071], ["O", 0.3036, 0.1698, 0.8194], ["O", 0.3397, 0.8942, 0.6777], ["O", 0.8239, 0.8532, 0.6715], ["Ga", 0.7159, 0.6529, 0.9115], ["Ga", 0.3613, 0.5515, 0.6845], ["In", 0.1428, 0.6458, 0.8199], ["O", 0.6522, 0.035, 0.6878], ["O", 0.0621, 0.9668, 0.7167], ["O", 0.1892, 0.8746, 0.6227], ["O", 0.0044, 0.213, 0.9154], ["Ga", 0.5925, 0.5831, 0.8639], ["Ga", 0.8225, 0.9946, 0.7876], ["O", 0.072, 0.631, 0.7129], ["Ga", 0.8411, 0.5251, 0.7855], ["In", 0.0293, 0.8421, 0.9393], ["O", 0.499, 0.7333, 0.6713], ["O", 0.0002, 0.4754, 0.9631], ["O", 0.8518, 0.0154, 0.8802], ["O", 0.2978, 0.6778, 0.6242], ["O", 0.5123, 0.0055, 0.9632], ["Ga", 0.1041, 0.1276, 0.828], ["Ga", 0.8346, 0.4122, 0.6488], ["In", 0.5222, 0.3035, 0.816], ["In", 0.6292, 0.6861, 0.7996], ["O", 0.3495, 0.2045, 0.9633], ["N", 0.8514, 0.8405, 0.7804], ["In", 0.3466, 0.0062, 0.9085], ["In", 0.3166, 0.259, 0.8784], ["Ga", 0.3241, 0.8454, 0.6406], ["Ga", 0.4863, 0.0611, 0.6958], ["In", 0.514, 0.9479, 0.8177], ["Ga", 0.8584, 0.6939, 0.664], ["O", 0.1018, 0.2038, 0.7945], ["O", 0.1898, 0.134, 0.668], ["O", 0.0475, 0.8148, 0.6686], ["O", 0.1296, 0.2313, 0.86], ["Ga", 0.5843, 0.4088, 0.6859], ["O", 0.8946, 0.2996, 0.6636], ["O", 0.7954, 0.6595, 0.6255], ["Ga", 0.2069, 0.6966, 0.936], ["Ga", 0.2207, 0.1424, 0.7072], ["O", 0.5031, 0.4921, 0.9607], ["O", 0.6377, 0.5989, 0.6731], ["O", 0.1902, 0.8268, 0.9604], ["Ga", 0.7954, 0.2432, 0.8236], ["In", 0.2113, 0.6056, 0.7376], ["O", 0.5781, 0.6124, 0.7602], ["O", 0.2478, 0.5401, 0.8199], ["N", 0.0563, 0.9374, 0.8298], ["Ga", 0.5033, 0.8497, 0.9465], ["O", 0.5411, 0.063, 0.7357], ["N", 0.344, 0.6527, 0.955], ["O", 0.0248, 0.6406, 0.92], ["O", 0.6907, 0.4904, 0.9256], ["N", 0.3632, 0.8242, 0.9123], ["Ga", 0.4114, 0.5394, 0.9334], ["Ga", 0.2048, 0.4122, 0.7918], ["O", 0.0151, 0.0171, 0.9605], ["O", 0.1929, 0.9985, 0.7716], ["O", 0.333, 0.3465, 0.9184], ["O", 0.3258, 0.0551, 0.7162], ["Ga", 0.6478, 0.7559, 0.6912], ["O", 0.2592, 0.2588, 0.737], ["O", 0.8902, 0.3074, 0.8592], ["Ga", 0.7467, 0.9237, 0.8504], ["N", 0.7062, 0.7402, 0.8408], ["O", 0.4797, 0.4028, 0.8538], ["N", 0.6088, 0.8791, 0.7888], ["O", 0.3586, 0.1881, 0.6234], ["O", 0.6354, 0.8001, 0.6213], ["In", 0.164, 0.8403, 0.7059], ["N", 0.5439, 0.2269, 0.6756], ["Ga", 0.618, 0.6392, 0.6358], ["O", 0.8396, 0.1091, 0.7581], ["O", 0.1791, 0.0385, 0.9188], ["In", 0.9012, 0.72, 0.8413], ["Ga", 0.9913, 0.3195, 0.9445], ["Ga", 0.0293, 0.8654, 0.7899], ["Ga", 0.1925, 0.1844, 0.9427], ["Ga", 0.917, 0.3066, 0.7596], ["N", 0.539, 0.6503, 0.9006], ["O", 0.6408, 0.9736, 0.9169], ["O", 0.6822, 0.3282, 0.6229], ["O", 0.6777, 0.3361, 0.9644], ["O", 0.8809, 0.6639, 0.9642], ["N", 0.168, 0.3415, 0.6273], ["N", 0.8123, 0.5634, 0.7471], ["O", 0.9967, 0.5036, 0.6247], ["In", 0.8362, 0.9922, 0.9299], ["Ga", 0.7654, 0.7096, 0.7486], ["O", 0.4746, 0.4802, 0.6216], ["N", 0.493, 0.0009, 0.6258], ["N", 0.7338, 0.8381, 0.7247], ["O", 0.1486, 0.3152, 0.9614], ["O", 0.8331, 0.1631, 0.9608], ["In", 0.6387, 0.9563, 0.6466], ["Ga", 0.9639, 0.2046, 0.877], ["In", 0.6658, 0.1687, 0.9366], ["O", 0.3619, 0.3937, 0.7819], ["N", 0.807, 0.5112, 0.6785], ["O", 0.1925, 0.526, 0.6764], ["O", 0.3763, 0.5689, 0.7231], ["Ga", 0.2476, 0.9913, 0.8363], ["Ga", 0.3179, 0.3162, 0.6427], ["Ga", 0.8535, 0.5028, 0.9449], ["O", 0.328, 0.0789, 0.8696], ["O", 0.5637, 0.889, 0.8568], ["Ga", 0.5166, 0.178, 0.6387], ["O", 0.3034, 0.8697, 0.8239], ["N", 0.1055, 0.4405, 0.7641], ["O", 0.541, 0.3951, 0.7237], ["O", 0.9448, 0.1343, 0.6925], ["Ga", 0.26, 0.1942, 0.7749], ["O", 0.5137, 0.203, 0.9182], ["O", 0.7707, 0.5917, 0.8765], ["Ga", 0.5218, 0.3416, 0.9435], ["Ga", 0.8833, 0.512, 0.7149], ["In", 0.9034, 0.4891, 0.8842], ["O", 0.8124, 0.1064, 0.6233], ["Ga", 0.4265, 0.4506, 0.7435], ["O", 0.0156, 0.0153, 0.6242], ["Ga", 0.1245, 0.9701, 0.6456], ["In", 0.6289, 0.9378, 0.7452], ["N", 0.9916, 0.6847, 0.8018], ["N", 0.8152, 0.3387, 0.7893], ["Ga", 0.8208, 0.2065, 0.6964], ["N", 0.8247, 0.3213, 0.7258], ["O", 0.8607, 0.8245, 0.9174], ["O", 0.3879, 0.3995, 0.6768], ["O", 0.2868, 0.8214, 0.7444]]}, "structure_after_r2scan": {"lattice_angstrom": [[9.567, 5.524, 0.0], [-9.567, 5.524, 0.0], [0.0, 0.0, 47.936]], "sites_fractional": [["Ga", 0.9965, 0.5019, 0.5855], ["Ga", 0.166, 0.8386, 0.5848], ["Ga", 0.9985, 0.0021, 0.5859], ["Ga", 0.163, 0.3336, 0.5871], ["Ga", 0.3305, 0.6714, 0.5856], ["Ga", 0.334, 0.1689, 0.5845], ["Ga", 0.4922, 0.4952, 0.5833], ["Ga", 0.6636, 0.8321, 0.5837], ["Ga", 0.4992, 0.002, 0.5859], ["Ga", 0.6699, 0.3365, 0.5844], ["Ga", 0.829, 0.6684, 0.5869], ["Ga", 0.8274, 0.1596, 0.5862], ["N", 0.1628, 0.6693, 0.572], ["N", 0.3337, 0.003, 0.5714], ["N", 0.1667, 0.1695, 0.5723], ["N", 0.3272, 0.5023, 0.5721], ["N", 0.497, 0.835, 0.5718], ["N", 0.5013, 0.3334, 0.5711], ["N", 0.6624, 0.6636, 0.5717], ["N", 0.832, 0.997, 0.5713], ["N", 0.6662, 0.1669, 0.5719], ["N", 0.8334, 0.5054, 0.5723], ["N", 0.9962, 0.8335, 0.5729], ["N", 0.9947, 0.3315, 0.5732], ["Ga", 0.1661, 0.667, 0.5313], ["Ga", 0.334, 0.0006, 0.5311], ["Ga", 0.1667, 0.1674, 0.5315], ["Ga", 0.3317, 0.5003, 0.5314], ["Ga", 0.4992, 0.8336, 0.5312], ["Ga", 0.5003, 0.333, 0.5308], ["Ga", 0.6667, 0.6663, 0.5311], ["Ga", 0.8337, 0.9999, 0.5311], ["Ga", 0.6667, 0.1662, 0.5314], ["Ga", 0.8337, 0.5012, 0.5314], ["Ga", 0.9992, 0.8332, 0.5317], ["Ga", 0.9993, 0.3327, 0.532], ["N", 0.0, 0.5, 0.5178], ["N", 0.1667, 0.8333, 0.5178], ["N", 0.0, 0.0, 0.5178], ["N", 0.1667, 0.3333, 0.5178], ["N", 0.3333, 0.6667, 0.5178], ["N", 0.3333, 0.1667, 0.5178], ["N", 0.5, 0.5, 0.5178], ["N", 0.6667, 0.8333, 0.5178], ["N", 0.5, 0.0, 0.5178], ["N", 0.6667, 0.3333, 0.5178], ["N", 0.8333, 0.6667, 0.5178], ["N", 0.8333, 0.1667, 0.5178], ["Ga", 0.0, 0.5, 0.477], ["Ga", 0.1667, 0.8333, 0.477], ["Ga", 0.0, 0.0, 0.477], ["Ga", 0.1667, 0.3333, 0.477], ["Ga", 0.3333, 0.6667, 0.477], ["Ga", 0.3333, 0.1667, 0.477], ["Ga", 0.5, 0.5, 0.477], ["Ga", 0.6667, 0.8333, 0.477], ["Ga", 0.5, 0.0, 0.477], ["Ga", 0.6667, 0.3333, 0.477], ["Ga", 0.8333, 0.6667, 0.477], ["Ga", 0.8333, 0.1667, 0.477], ["N", 0.1667, 0.6667, 0.4636], ["N", 0.3333, 1.0, 0.4636], ["N", 0.1667, 0.1667, 0.4636], ["N", 0.3333, 0.5, 0.4636], ["N", 0.5, 0.8333, 0.4636], ["N", 0.5, 0.3333, 0.4636], ["N", 0.6667, 0.6667, 0.4636], ["N", 0.8333, 1.0, 0.4636], ["N", 0.6667, 0.1667, 0.4636], ["N", 0.8333, 0.5, 0.4636], ["N", 0.0, 0.8333, 0.4636], ["N", 1.0, 0.3333, 0.4636], ["Ga", 0.1667, 0.6667, 0.4228], ["Ga", 0.3333, 1.0, 0.4228], ["Ga", 0.1667, 0.1667, 0.4228], ["Ga", 0.3333, 0.5, 0.4228], ["Ga", 0.5, 0.8333, 0.4228], ["Ga", 0.5, 0.3333, 0.4228], ["Ga", 0.6667, 0.6667, 0.4228], ["Ga", 0.8333, 1.0, 0.4228], ["Ga", 0.6667, 0.1667, 0.4228], ["Ga", 0.8333, 0.5, 0.4228], ["Ga", 0.0, 0.8333, 0.4228], ["Ga", 1.0, 0.3333, 0.4228], ["N", 0.0, 0.5, 0.4094], ["N", 0.1667, 0.8333, 0.4094], ["N", 0.0, 0.0, 0.4094], ["N", 0.1667, 0.3333, 0.4094], ["N", 0.3333, 0.6667, 0.4094], ["N", 0.3333, 0.1667, 0.4094], ["N", 0.5, 0.5, 0.4094], ["N", 0.6667, 0.8333, 0.4094], ["N", 0.5, 0.0, 0.4094], ["N", 0.6667, 0.3333, 0.4094], ["N", 0.8333, 0.6667, 0.4094], ["N", 0.8333, 0.1667, 0.4094], ["Ga", 0.0, 0.5, 0.3686], ["Ga", 0.1667, 0.8333, 0.3686], ["Ga", 0.0, 0.0, 0.3686], ["Ga", 0.1667, 0.3333, 0.3686], ["Ga", 0.3333, 0.6667, 0.3686], ["Ga", 0.3333, 0.1667, 0.3686], ["Ga", 0.5, 0.5, 0.3686], ["Ga", 0.6667, 0.8333, 0.3686], ["Ga", 0.5, 0.0, 0.3686], ["Ga", 0.6667, 0.3333, 0.3686], ["Ga", 0.8333, 0.6667, 0.3686], ["Ga", 0.8333, 0.1667, 0.3686], ["N", 0.1667, 0.6667, 0.3552], ["N", 0.3333, 1.0, 0.3552], ["N", 0.1667, 0.1667, 0.3552], ["N", 0.3333, 0.5, 0.3552], ["N", 0.5, 0.8333, 0.3552], ["N", 0.5, 0.3333, 0.3552], ["N", 0.6667, 0.6667, 0.3552], ["N", 0.8333, 1.0, 0.3552], ["N", 0.6667, 0.1667, 0.3552], ["N", 0.8333, 0.5, 0.3552], ["N", 0.0, 0.8333, 0.3552], ["N", 1.0, 0.3333, 0.3552], ["H", 0.3333, 1.0, 0.334], ["H", 0.1667, 0.1667, 0.334], ["H", 0.3333, 0.5, 0.334], ["H", 0.5, 0.8333, 0.334], ["H", 0.6667, 0.6667, 0.334], ["H", 0.6667, 0.1667, 0.334], ["H", 0.8333, 0.5, 0.334], ["H", 0.0, 0.8333, 0.334], ["H", 1.0, 0.3333, 0.334], ["Ga", 0.0024, 0.497, 0.0017], ["Ga", 0.1717, 0.8319, 0.9993], ["Ga", 0.0025, 0.0027, 0.9996], ["Ga", 0.1668, 0.3305, 0.0002], ["Ga", 0.3337, 0.6591, 0.9966], ["Ga", 0.3374, 0.17, 0.0008], ["Ga", 0.5025, 0.4998, 0.9995], ["Ga", 0.6679, 0.8329, 0.9985], ["Ga", 0.501, 0.0003, 0.0013], ["Ga", 0.67, 0.3332, 0.0028], ["Ga", 0.839, 0.6668, 0.0008], ["Ga", 0.8324, 0.1633, 0.0003], ["N", 0.1714, 0.665, 0.0126], ["N", 0.3344, 0.0011, 0.0133], ["N", 0.1685, 0.1663, 0.0137], ["N", 0.3345, 0.4975, 0.0126], ["N", 0.4978, 0.8284, 0.0124], ["N", 0.504, 0.3359, 0.0142], ["N", 0.67, 0.6672, 0.0125], ["N", 0.834, 0.9981, 0.013], ["N", 0.6688, 0.1651, 0.0143], ["N", 0.8376, 0.4999, 0.0146], ["N", 0.0062, 0.8371, 0.0129], ["N", 0.0, 0.3288, 0.0139], ["Ga", 0.1684, 0.667, 0.0536], ["Ga", 0.3332, 0.0001, 0.054], ["Ga", 0.1667, 0.1666, 0.0541], ["Ga", 0.3335, 0.5002, 0.0536], ["Ga", 0.4993, 0.8317, 0.0534], ["Ga", 0.5002, 0.3341, 0.0545], ["Ga", 0.667, 0.6669, 0.0536], ["Ga", 0.8333, 0.9994, 0.0538], ["Ga", 0.6672, 0.1662, 0.0547], ["Ga", 0.8341, 0.5004, 0.0548], ["Ga", 0.0014, 0.8344, 0.0538], ["Ga", 1.0, 0.3323, 0.0544], ["N", 0.0, 0.5, 0.0675], ["N", 0.1667, 0.8333, 0.0675], ["N", 0.0, 0.0, 0.0675], ["N", 0.1667, 0.3333, 0.0675], ["N", 0.3333, 0.6667, 0.0675], ["N", 0.3333, 0.1667, 0.0675], ["N", 0.5, 0.5, 0.0675], ["N", 0.6667, 0.8333, 0.0675], ["N", 0.5, 0.0, 0.0675], ["N", 0.6667, 0.3333, 0.0675], ["N", 0.8333, 0.6667, 0.0675], ["N", 0.8333, 0.1667, 0.0675], ["Ga", 0.0, 0.5, 0.1084], ["Ga", 0.1667, 0.8333, 0.1084], ["Ga", 0.0, 0.0, 0.1084], ["Ga", 0.1667, 0.3333, 0.1084], ["Ga", 0.3333, 0.6667, 0.1084], ["Ga", 0.3333, 0.1667, 0.1084], ["Ga", 0.5, 0.5, 0.1084], ["Ga", 0.6667, 0.8333, 0.1084], ["Ga", 0.5, 0.0, 0.1084], ["Ga", 0.6667, 0.3333, 0.1084], ["Ga", 0.8333, 0.6667, 0.1084], ["Ga", 0.8333, 0.1667, 0.1084], ["N", 0.1667, 0.6667, 0.1217], ["N", 0.3333, 1.0, 0.1217], ["N", 0.1667, 0.1667, 0.1217], ["N", 0.3333, 0.5, 0.1217], ["N", 0.5, 0.8333, 0.1217], ["N", 0.5, 0.3333, 0.1217], ["N", 0.6667, 0.6667, 0.1217], ["N", 0.8333, 1.0, 0.1217], ["N", 0.6667, 0.1667, 0.1217], ["N", 0.8333, 0.5, 0.1217], ["N", 0.0, 0.8333, 0.1217], ["N", 1.0, 0.3333, 0.1217], ["Ga", 0.1667, 0.6667, 0.1625], ["Ga", 0.3333, 1.0, 0.1625], ["Ga", 0.1667, 0.1667, 0.1625], ["Ga", 0.3333, 0.5, 0.1625], ["Ga", 0.5, 0.8333, 0.1625], ["Ga", 0.5, 0.3333, 0.1625], ["Ga", 0.6667, 0.6667, 0.1625], ["Ga", 0.8333, 1.0, 0.1625], ["Ga", 0.6667, 0.1667, 0.1625], ["Ga", 0.8333, 0.5, 0.1625], ["Ga", 0.0, 0.8333, 0.1625], ["Ga", 1.0, 0.3333, 0.1625], ["N", 0.0, 0.5, 0.1759], ["N", 0.1667, 0.8333, 0.1759], ["N", 0.0, 0.0, 0.1759], ["N", 0.1667, 0.3333, 0.1759], ["N", 0.3333, 0.6667, 0.1759], ["N", 0.3333, 0.1667, 0.1759], ["N", 0.5, 0.5, 0.1759], ["N", 0.6667, 0.8333, 0.1759], ["N", 0.5, 0.0, 0.1759], ["N", 0.6667, 0.3333, 0.1759], ["N", 0.8333, 0.6667, 0.1759], ["N", 0.8333, 0.1667, 0.1759], ["Ga", 0.0, 0.5, 0.2167], ["Ga", 0.1667, 0.8333, 0.2167], ["Ga", 0.0, 0.0, 0.2167], ["Ga", 0.1667, 0.3333, 0.2167], ["Ga", 0.3333, 0.6667, 0.2167], ["Ga", 0.3333, 0.1667, 0.2167], ["Ga", 0.5, 0.5, 0.2167], ["Ga", 0.6667, 0.8333, 0.2167], ["Ga", 0.5, 0.0, 0.2167], ["Ga", 0.6667, 0.3333, 0.2167], ["Ga", 0.8333, 0.6667, 0.2167], ["Ga", 0.8333, 0.1667, 0.2167], ["N", 0.1667, 0.6667, 0.2301], ["N", 0.3333, 1.0, 0.2301], ["N", 0.1667, 0.1667, 0.2301], ["N", 0.3333, 0.5, 0.2301], ["N", 0.5, 0.8333, 0.2301], ["N", 0.5, 0.3333, 0.2301], ["N", 0.6667, 0.6667, 0.2301], ["N", 0.8333, 1.0, 0.2301], ["N", 0.6667, 0.1667, 0.2301], ["N", 0.8333, 0.5, 0.2301], ["N", 0.0, 0.8333, 0.2301], ["N", 1.0, 0.3333, 0.2301], ["H", 0.3333, 1.0, 0.2514], ["H", 0.1667, 0.1667, 0.2514], ["H", 0.3333, 0.5, 0.2514], ["H", 0.5, 0.8333, 0.2514], ["H", 0.6667, 0.6667, 0.2514], ["H", 0.6667, 0.1667, 0.2514], ["H", 0.8333, 0.5, 0.2514], ["H", 0.0, 0.8333, 0.2514], ["H", 1.0, 0.3333, 0.2514], ["In", 0.9897, 0.177, 0.6489], ["Ga", 0.3545, 0.0185, 0.7537], ["O", 0.8263, 0.0826, 0.8236], ["O", 0.0272, 0.6409, 0.8567], ["Ga", 0.5066, 0.8199, 0.8917], ["Ga", 0.1547, 0.5065, 0.6398], ["O", 0.5954, 0.1677, 0.8285], ["O", 0.8491, 0.3579, 0.9194], ["O", 0.4545, 0.2018, 0.7729], ["Ga", 0.9013, 0.9658, 0.705], ["O", 0.6612, 0.8455, 0.9603], ["In", 0.6404, 0.3102, 0.7478], ["O", 0.6796, 0.5105, 0.8071], ["O", 0.3007, 0.1755, 0.8197], ["O", 0.3385, 0.9017, 0.6779], ["O", 0.8203, 0.8586, 0.6715], ["Ga", 0.7125, 0.6552, 0.9114], ["Ga", 0.357, 0.5557, 0.6853], ["In", 0.1395, 0.6505, 0.8196], ["O", 0.6506, 0.0405, 0.6882], ["O", 0.059, 0.9719, 0.7169], ["O", 0.1886, 0.8775, 0.623], ["O", 0.0023, 0.217, 0.9151], ["Ga", 0.5905, 0.5896, 0.8636], ["Ga", 0.818, 0.9996, 0.7876], ["O", 0.0739, 0.6384, 0.7135], ["Ga", 0.8383, 0.5322, 0.7852], ["In", 0.0264, 0.8439, 0.9391], ["O", 0.4948, 0.7381, 0.6721], ["O", 0.9978, 0.4766, 0.9631], ["O", 0.8489, 0.0206, 0.8801], ["O", 0.2971, 0.6816, 0.6241], ["O", 0.5103, 0.0073, 0.9631], ["Ga", 0.1015, 0.133, 0.8281], ["Ga", 0.8334, 0.4168, 0.6491], ["In", 0.5198, 0.3097, 0.8157], ["In", 0.6259, 0.6931, 0.7996], ["O", 0.3477, 0.2067, 0.9632], ["N", 0.8482, 0.8464, 0.7806], ["In", 0.3441, 0.0092, 0.9082], ["In", 0.3151, 0.2653, 0.8778], ["Ga", 0.3246, 0.8501, 0.641], ["Ga", 0.4855, 0.0685, 0.6962], ["In", 0.5102, 0.9526, 0.8176], ["Ga", 0.8575, 0.6995, 0.664], ["O", 0.0992, 0.2111, 0.7948], ["O", 0.1885, 0.1389, 0.6682], ["O", 0.0459, 0.8207, 0.669], ["O", 0.1272, 0.2382, 0.86], ["Ga", 0.5845, 0.4142, 0.6863], ["O", 0.8901, 0.3012, 0.6635], ["O", 0.7944, 0.6634, 0.6255], ["Ga", 0.2049, 0.6995, 0.936], ["Ga", 0.2171, 0.148, 0.7077], ["O", 0.5014, 0.4945, 0.9606], ["O", 0.6356, 0.6031, 0.6733], ["O", 0.1869, 0.8275, 0.9605], ["Ga", 0.7902, 0.2477, 0.8233], ["In", 0.2122, 0.6155, 0.7391], ["O", 0.5763, 0.6166, 0.7603], ["O", 0.2472, 0.5477, 0.8205], ["N", 0.0534, 0.9432, 0.8299], ["Ga", 0.501, 0.8519, 0.9462], ["O", 0.5411, 0.0728, 0.7359], ["N", 0.342, 0.655, 0.9549], ["O", 0.0233, 0.6431, 0.9199], ["O", 0.6882, 0.4927, 0.9254], ["N", 0.3591, 0.8262, 0.912], ["Ga", 0.4102, 0.5425, 0.9333], ["Ga", 0.2024, 0.4186, 0.7925], ["O", 0.0126, 0.0183, 0.9604], ["O", 0.1907, 0.0053, 0.7718], ["O", 0.3323, 0.3495, 0.9183], ["O", 0.324, 0.0627, 0.7163], ["Ga", 0.6446, 0.759, 0.6915], ["O", 0.2559, 0.2646, 0.7374], ["O", 0.8866, 0.3125, 0.8591], ["Ga", 0.7427, 0.929, 0.8504], ["N", 0.7038, 0.7465, 0.8408], ["O", 0.4771, 0.4097, 0.8534], ["N", 0.6042, 0.8846, 0.7883], ["O", 0.3572, 0.1905, 0.6236], ["O", 0.6326, 0.8022, 0.6216], ["In", 0.1635, 0.8474, 0.7064], ["N", 0.5441, 0.2333, 0.6756], ["Ga", 0.6163, 0.6416, 0.6361], ["O", 0.8372, 0.1157, 0.7582], ["O", 0.1763, 0.04, 0.919], ["In", 0.8979, 0.7251, 0.841], ["Ga", 0.9891, 0.3213, 0.9444], ["Ga", 0.0264, 0.8719, 0.79], ["Ga", 0.1913, 0.1868, 0.9425], ["Ga", 0.9156, 0.3135, 0.7598], ["N", 0.536, 0.6536, 0.9006], ["O", 0.6377, 0.9764, 0.9168], ["O", 0.6818, 0.3315, 0.6229], ["O", 0.6753, 0.3382, 0.9643], ["O", 0.8782, 0.6652, 0.9639], ["N", 0.167, 0.3444, 0.6273], ["N", 0.8124, 0.5719, 0.7469], ["O", 0.9952, 0.5054, 0.6246], ["In", 0.8336, 0.9949, 0.9293], ["Ga", 0.7638, 0.7163, 0.7487], ["O", 0.4748, 0.4815, 0.6218], ["N", 0.4934, 0.0044, 0.626], ["N", 0.7306, 0.8433, 0.7247], ["O", 0.146, 0.316, 0.9614], ["O", 0.8311, 0.1649, 0.9607], ["In", 0.6391, 0.9605, 0.6473], ["Ga", 0.9609, 0.2098, 0.8767], ["In", 0.6637, 0.1711, 0.9362], ["O", 0.3595, 0.4004, 0.7823], ["N", 0.8072, 0.5178, 0.6786], ["O", 0.1879, 0.5274, 0.6763], ["O", 0.3711, 0.5723, 0.7238], ["Ga", 0.2447, 0.9963, 0.8363], ["Ga", 0.3159, 0.3187, 0.6433], ["Ga", 0.8514, 0.5045, 0.9446], ["O", 0.325, 0.0838, 0.8697], ["O", 0.5594, 0.8933, 0.8568], ["Ga", 0.5163, 0.1816, 0.6389], ["O", 0.2998, 0.8748, 0.8238], ["N", 0.1024, 0.4515, 0.7656], ["O", 0.5386, 0.3991, 0.7239], ["O", 0.9438, 0.1398, 0.6927], ["Ga", 0.2569, 0.2008, 0.7753], ["O", 0.5115, 0.2052, 0.918], ["O", 0.767, 0.5959, 0.8764], ["Ga", 0.5195, 0.3439, 0.9431], ["Ga", 0.8844, 0.5198, 0.715], ["In", 0.899, 0.4927, 0.8839], ["O", 0.8117, 0.1082, 0.6233], ["Ga", 0.4241, 0.4552, 0.7438], ["O", 0.0154, 0.0183, 0.6242], ["Ga", 0.1247, 0.9749, 0.6459], ["In", 0.6274, 0.9456, 0.7447], ["N", 0.9896, 0.6908, 0.8017], ["N", 0.8089, 0.3437, 0.7888], ["Ga", 0.82, 0.2122, 0.6968], ["N", 0.8249, 0.3288, 0.7259], ["O", 0.8577, 0.8269, 0.9172], ["O", 0.3846, 0.4047, 0.6771], ["O", 0.2917, 0.8318, 0.7449]]}, "definitions": "The barrier for holes is the channel's valence edge less the insulator's, and that for electrons is the insulator's conduction edge less the channel's. By our own rule, the glass's valence edge passes over one filled level for every 20 anions, which in oxides usually puts it 0.2 to 0.7 eV under the highest, and with nitrogen can put it further. Its conduction edge passes over up to as many empty levels that are spread over fewer than ten atoms.", "run_times": ["r²SCAN and HSE06 on the channel's crystal (4 atoms): 11 s on 16 vCPUs (Intel Xeon).", "melt, quench and vibrations of the glass with PET-MAD, 6 runs (125 atoms): 2,183 to 3,270 s each on 4 vCPUs (AMD EPYC).", "r²SCAN relaxation of the glass in the DFT code, 5 runs (125 atoms): 107 to 531 s each on 16 vCPUs (AMD EPYC, Intel Xeon).", "levels of the glass in the DFT code, once with HSE06 and twice with dielectric-dependent PBE0, 5 runs (125 atoms): 410 to 652 s each on 16 vCPUs (AMD EPYC).", "r²SCAN relaxation of the glass in the DFT code, with no result: 263 s on 16 vCPUs (AMD EPYC).", "melt and quench of the insulator on the channel with PET-MAD, 10 runs (311 atoms): 1,279 to 1,990 s each on 16 vCPUs (AMD EPYC).", "r²SCAN relaxation of the stack in the DFT code, 10 runs (401 atoms): 484 to 831 s each on 16 vCPUs (AMD EPYC, Intel Xeon)."]}